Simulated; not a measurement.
{"formula": "MnPd4Zn", "space_group": "C2/m", "property": "magnetocrystalline anisotropy and orbital moments", "method": {"name": "r²SCAN with spin–orbit coupling, in the projected form, by second variation, summed by tetrahedra", "program": "dft", "known_error": "On 20 ferromagnetic metals in our tests, given their measured structures and orders, it had the measured easy direction for 16 and the anisotropy constant within a factor of two for 10, but another order can reverse its sign. r²SCAN has no unique form for spins that can tilt. On 60 random magnets with small cells, in the DFT code but with smearing, older PAW data and coarser k-meshes, the spin–orbit part in its multicollinear form, which we trust less, differed from the projected form's by a median of 21%, and had the other sign for 6. In the projected form, second variation came within 10% of self-consistent runs for 56 of the 58 of those that had both."}, "notes": ["The anisotropy is for 0 K, and includes the dipolar energy. We haven't tested the orbital moments against measurements.", "The remaining notes are on the crystal's structure and ground state.", "r²SCAN can give a metal moments that are too large, or that the real one lacks, and can choose the wrong order."], "structure": {"cell": {"a": 10.835, "b": 2.888, "c": 5.792, "beta": 105.47}, "sites": [["Mn", "2a", 0, 0, 0], ["Pd", "4i", 0.3413, 0, 0.1743], ["Pd", "4i", 0.3445, 0, 0.6681], ["Zn", "2c", 0, 0, 0.5]], "relaxed_in": "r²SCAN", "starting_structure": "a calculated one from the Alexandria database"}, "values": {"anisotropy_constant_MJ_per_m3": 0.079, "anisotropy_energy_meV_per_magnetic_atom": 0.043, "easy_axis": "[−0.09 −0.19 1]", "hard_axis": "[−0.01 1 0.03]", "direction_is_clear_of_the_k_point_error": true, "orbital_moments_μB": {"spins along [−0.09 −0.19 1]": {"Mn": 0.017}, "spins along [1 0.12 0.77]": {"Mn": 0.014}}}, "ground_state": {"method": "r²SCAN", "program": "dft", "energy_above_hull_meV_per_atom": 29, "magnetic_order": "antiferromagnetic"}, "notes_on_the_results": {"notes": ["In the calculated order, spins are opposed in all of the Mn–Mn pairs at 2.89 Å. The real crystal's pattern can be another.", "Spin–orbit coupling is added to the collinear state by second variation. In r²SCAN the spin moments within atomic spheres are Mn ±4.08 μB.", "The easiest direction is [−0.09 −0.19 1]. Spins along [1 0.12 0.77] cost 0.043 meV per magnetic atom more, and along [−0.01 1 0.03], the hardest, 0.149. The barrier between the first two is K = 0.079 MJ/m³, to within about 0.013 from the k-points and how they are summed. The order has less symmetry than the crystal, and this is for the domain whose spins are reversed by the shortest step along [110] and kept by that along [1 −1 0].", "In meV per magnetic atom, the energy along [1 0.12 0.77] less that along [−0.09 −0.19 1] is made of +0.045 from spin–orbit coupling in second variation with smearing, +0.001 from removing the smearing and −0.003 from the dipolar fields between the atoms (without a sample's shape). Half the change in each element's spin–orbit energy is Mn +0.128, Pd −0.083, Zn +0.003. That splits what two elements cause together equally between them, and would add up to the first part if second order were exact.", "Orbital moments are means over a site's atoms, projected on orthogonalised (Löwdin) atomic orbitals, in second variation, and positive where parallel to the atom's spin.", "The dipolar part is summed over the spin density of the run without spin–orbit coupling. It leaves out each atom's field on itself, taking an atom to be all the points that lie nearest to it. With touching spheres as the atoms, it would be −0.002 meV per magnetic atom, in place of −0.003.", "In its projected form, r²SCAN sees the spin density only along the direction that is being tested, so a tilt of the spins away from that direction has no exchange field.", "The finest k-mesh has 2,016 points. The directions' energies are summed on it by tetrahedra, which have no smearing but converge more slowly with the k-mesh. The density, the spin and orbital moments and the elements' shares have a Gaussian smearing of 0.1 eV. The PAW data and the cutoff, of 528 eV, are the defaults of the DFT code."]}, "run_times": {"this_property": ["r²SCAN single point (12 atoms, 252 k-points, spin-polarised): 34 s on 16 vCPUs (Intel Xeon).", "NumPy and SciPy, dipolar sum over the spin density: 6 s on 16 vCPUs (Intel Xeon).", "r²SCAN single point with force-theorem magnetic anisotropy, continued from the converged state (12 atoms, 252 k-points, 2,016-point k-mesh for the non-self-consistent bands, spin-polarised): 13 min on 16 vCPUs (Intel Xeon).", "Together these used 3.6 vCPU-hours."]}}